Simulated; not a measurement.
{"formula": "Fr2NaAmBr6", "space_group": "Fm-3m", "property": "orbital make-up of the electronic states", "method": {"name": "r²SCAN+rVV10, with Löwdin's projections of the states", "program": "our DFT code", "known_error": "In our tests on 61 crystals, our DFT code and VASP agreed within 0.05 eV on a centre and 1 point on a share nine times in ten, but another choice of orbitals often changes a share by 10 to 60% of itself, and typically moves a centre by 0.1 eV, or by 0.3 for an early metal's d and 0.7 for a metal's p."}, "notes": ["Our DFT code projects the states on free atoms' orbitals, made orthogonal by Löwdin's method, and our own script averages over energy, so counts and shares are approximate.", "A shell's centre is the mean energy of the middle 80% of its filled states, over all its element's atoms, and its marks are the means around their 10% and 90% points. Its count includes its share of the bonds, so a formally empty shell has one too.", "Energies are from the valence-band top, and states are counted down to −12 eV, or −17 for Am 6d and Br 4p. A shell may have gaps between its marks, so its centre is a mean and needn't be a level. Weight in a distant band can pull a mark far out, and the centre too.", "In reality the 5f states of Am are much changed by spin–orbit coupling and by correlation, which are left out, so their figures are only a rough guide.", "The shares of the highest filled and the lowest empty state are means over any states that are degenerate with them. Those within 0.3 eV can differ, since a flatter band nearby can outweigh that state.", "The rest of the states lies in shells that aren't named, such as most elements' outer s, or in no orbital, as between the atoms. Most metals' empty p shells aren't projected on, so their neighbours' counts and shares take in part of that weight.", "The d shell of Am is wide enough to take in part of the neighbours' states, so its weight in the filled states can be too high.", "These states are calculated without spin–orbit coupling, which would split Br 4p.", "The remaining notes are on the crystal's structure and ground state.", "Nearly all the compounds of Am and Fr from which the hull is built are copies of like elements' compounds, so a missing competing phase is likelier than usual.", "A partly filled 5f shell has several states in r²SCAN, and a calculation can end in one that is up to 0.1 eV per atom above the lowest, with another gap and another ranking of the magnetic orders. In our tests against measurement, r²SCAN bound trivalent americium too weakly, by about 0.8 eV for each Am atom, and tetravalent by 0.4. So it can make americium divalent where it really isn't.", "The ground state's moments on americium are the spins alone, without the orbital moments that spin–orbit coupling brings. In trivalent americium, the usual kind, the orbital moment cancels the spin, so americium may really have no moment.", "r²SCAN puts the filled 5f levels of americium too high and the empty ones too low, so the real gap may be much wider than r²SCAN's, as it was by 1.5 to 2 eV in our tests of three dioxides.", "With spin–orbit coupling a gap in r²SCAN+rVV10 is usually too narrow, so it needn't be nearer the real one than the gap without.", "r²SCAN+rVV10 can choose the wrong magnetic order, or give one to a crystal that really has none."], "caution": "The crystal's structure or ground state is in some doubt; see the notes after the results.", "structure": {"cell": {"a": 11.372}, "sites": [["Fr", "8c", 0.25, 0.25, 0.25], ["Na", "4a", 0, 0, 0], ["Am", "4b", 0.5, 0.5, 0.5], ["Br", "24e", 0.2505, 0, 0]], "relaxed_in": "r²SCAN+rVV10", "starting_structure": "a guess, made by putting other elements into another crystal's structure, with its cell estimated from like compounds, by learned potentials and a fit to DFT's volumes"}, "values": {"filled_shells": {"Am 6d": {"electrons_per_atom": 2.0, "centre_eV": null, "lower_mark_eV": null, "upper_mark_eV": -2.1}, "Am 5f": {"electrons_per_atom": 6.3, "centre_eV": -0.74, "lower_mark_eV": -1.9, "upper_mark_eV": -0.1}, "Br 4p": {"electrons_per_atom": 5.5, "centre_eV": -2.0, "lower_mark_eV": -3.0, "upper_mark_eV": -1.2}}, "shares_within_0.3_eV_of_the_valence_band_top_percent": {"Am 5f": 76, "Br 4p": 23, "the rest": 1}, "shares_within_0.3_eV_of_the_conduction_band_bottom_percent": {"Am 5f": 83, "Br 4p": 15, "the rest": 1}, "shares_of_the_highest_filled_state_percent": {"Am 5f": 66, "Br 4p": 33, "the rest": 1}, "shares_of_the_lowest_empty_state_percent": {"Am 5f": 90, "Br 4p": 7, "the rest": 2}, "other_spins_edge_below_the_valence_band_top_eV": 0.98, "other_spins_edge_above_the_conduction_band_bottom_eV": 2.65, "top_and_bottom_have_opposite_spins": false}, "ground_state": {"method": "r²SCAN+rVV10", "program": "our DFT code", "energy_above_hull_meV_per_atom": 0, "magnetic_order": "ferromagnetic", "kind_of_order_is_decided_in_this_method": false}, "notes_on_the_results": {"notes": ["Part of Am 6d lies far down, among the s bands, which pull its lower mark down to −14.2 eV, and can pull its centre too, which comes out at −4.80 eV, so neither is given as a value.", "The remaining notes are on the crystal's structure and ground state.", "The magnetic order is undecided, since the lowest states are too close to rank with confidence. The spins lie 8.0 Å or more apart and hardly couple, so they would be paramagnetic at all but the lowest temperatures.", "A distortion to a lower symmetry strains the crystal by up to 1.0% and shifts atoms by up to 0.02 Å, which is averaged out in the structure that is given."]}, "run_times": {"this_property": ["Our DFT code, r²SCAN+rVV10 single point with density of states (10 atoms, 5×5×5 k-mesh, 9×9×9 k-mesh for the density of states, spin-polarised): 62 s on 16 vCPUs (Intel Xeon)."]}}